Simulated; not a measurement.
{"title": "Electromigration barriers: the V adatom on Al3V(101)", "crystal": {"formula": "Al3V", "structure": "D022", "space group": "I4/mmm (139)", "r²SCAN conventional cell's edges in Å, and its angles": [3.745, 3.745, 8.241, 90.0, 90.0, 90.0]}, "face": "An ideal cut, bare and relaxed, with no search for a reconstruction or segregation. It has Al outermost. Of this plane's 4 ideal cuts it's the lowest in r²SCAN, at the exact composition. Those cuts are all between whole layers. A face with only part of its top layer wasn't among them, and can be lower.", "method": "Plane-wave PAW DFT, in a periodic slab of 88 atoms, 8.5 Å thick, with its lowest layers held, about 15 Å of vacuum and a dipole correction, at the perfect crystal's lattice at 0 K, with no spin–orbit coupling or zero-point energy. The learned potential PET-MAD proposed the starting structures, and gives none of the values. Structures and vibrations are r²SCAN's, without spin, with 0.25 eV of Gaussian smearing and k-points about 0.21 Å⁻¹ apart. Energies are single points on an interpolated mesh that is twice as fine, extrapolated from 0.15 eV of smearing to none, each with a search for lower electronic and magnetic states at 0.27 Å⁻¹. PBEsol and RPBE take those structures, scaled to their own volumes of the crystal. The smooth cutoff's middle is 390 eV in r²SCAN and 360 eV in the others. The vibrations of form 2, the saddle of hop 5 and the saddle of hop 6 were run separately, in 13 minutes on an H100, and aren't among its listed runs.", "lab_check": "This method missed its lab check. The main method differed from 11 measured barriers of a metal's own adatom, on faces of Al, Cu, Ir, Rh and W, by 22% on average (9 too high), and gave no value for 1 more. Our limit for passing is 20%. Vacancies, formation energies and compounds' faces are unchecked.", "our_tests": "In r²SCAN, on pure metals, larger slabs moved 47 defects' easiest barriers on average by 5% of their mean size (0.29 eV at most, and 8 by over 10%), their formation energies by 10% (0.22 eV, and 22), and 39 activation energies by 4% (0.28 eV, and 7). Denser k-points moved barriers and activation energies by under 1% on average, and δD's prefactor by up to twofold. Compounds' faces weren't tested so. A search can miss a lower form or route. ", "about": "As this defect travels it carries 1 V atom with it. A migration barrier is the highest saddle of the lowest route found on which the defect advances without end, over the lowest form that has the same atoms, which needn't lie on that route. How much it carries depends on its number too, so the activation energy adds its formation energy, with atoms taken from or given to the bulk. That is an effective energy at 300 °C, with the chemical potentials that the bulk's single defects set at the exact composition. δD is its number per area in equilibrium, with its vibrations' entropy, times its diffusion coefficient and an atom's volume, on a terrace with no steps or thermal expansion. Neither δD nor the activation energy is given where it forms for under 0.15 eV in this slab, since a face with so cheap a defect wouldn't stay as it was cut. Rates are from classical harmonic transition-state theory, with the forms in equilibrium with each other, and are poor for barriers under about 0.15 eV. All methods use r²SCAN's vibrations of all the free atoms, in which any mode under 1.0 THz counts as that, but for a saddle's unstable one. Diffusion is that of a walk on the listed hops. A hop with no prefactor of its own takes that of r²SCAN's limiting one, and a form with no vibrations of its own takes the entropy of r²SCAN's lowest. The walk's count of parallel paths can be threefold off. The temperatures stand for a working chip, an accelerated test and the hottest step in making its wiring, at zero pressure. The current's force isn't calculated here. Lengths are in Å, volumes in Å³, charges in e and moments in μB. Bader charges are rough, and are left out where the program found their basins unstable. In r²SCAN the V adatom on (101) rests at 0 K as V on Al's site and Al adatom, which is 0.50 eV lower, and its barrier counts from there.", "search": {"about": "The potential tried the extra atom's hops, alone and in exchange with a neighbour. The defect could have at most two further misplaced atoms or empty sites, within about 5 Å, and no deeper than 1.6 Å. That width left out its displaced neighbours. A second search, from another seed, went on from the first. It sought no saddle over 7 eV. r²SCAN screened the likely hops by single points, and refined the lowest routes by climbing-image elastic bands.", "on the potential": {"forms": 9, "elastic bands": 218}, "in r²SCAN": {"single points": 35, "relaxations": 8, "elastic bands": 11}}, "supercell": [[7.4895, -9.052, 0.0], [7.4895, 9.052, 0.0], [0.0, 0.0, 24.0]], "top layers of the clean face, in r²SCAN": {"Al": {"mean moment": -0.01}}, "forms, with energies over each method's lowest": [{"form": 1, "energy, eV": {"r²SCAN": 0.0, "PBEsol": 0.0, "RPBE": 0.0}, "in r²SCAN": {"parts": [{"part": "V on Al's site", "site's depth under the top": 0.7, "neighbours": {"V": "1 at 2.55, 1 at 2.57", "Al": "1 at 2.66, 1 at 2.68, 1 at 2.73, 3 at 2.75, 1 at 2.78, 1 at 2.81"}, "moment": 1.28}, {"part": "Al adatom", "height over the top": 0.69, "straight beneath": "no atom", "neighbours": {"Al": "1 at 2.64, 1 at 2.66, 1 at 2.69, 1 at 2.70, 1 at 2.74", "V": "1 at 2.66"}}], "the parts' distances from each other, from an antisite's lattice site": [2.45], "structure": {"elements, in order": "Al24V8Al48V9", "positions": [[3.7447, 0.448, 6.5], [9.3618, -6.7283, 7.3523], [3.7447, 4.1995, 8.2046], [7.4895, 0.448, 6.5], [5.6171, 2.3237, 7.3523], [7.4895, 4.1995, 8.2046], [9.3618, 4.974, 6.5], [7.4895, 6.8497, 7.3523], [1.8724, -0.3265, 8.2046], [9.3618, -4.078, 6.5], [7.4895, -2.2023, 7.3523], [9.3618, -0.3265, 8.2046], [11.2342, 0.448, 6.5], [9.3618, 2.3237, 7.3523], [11.2342, 4.1995, 8.2046], [5.6171, -4.078, 6.5], [3.7447, -2.2023, 7.3523], [5.6171, -0.3265, 8.2046], [5.6171, 4.974, 6.5], [11.2342, -2.2023, 7.3523], [13.1066, -0.3265, 8.2046], [7.4895, -8.604, 6.5], [5.6171, -6.7283, 7.3523], [7.4895, -4.8525, 8.2046], [3.7447, 1.5492, 9.057], [7.4895, 1.5492, 9.057], [9.3618, 6.0752, 9.057], [9.3618, -2.9768, 9.057], [11.2342, 1.5492, 9.057], [5.6171, -2.9768, 9.057], [5.6171, 6.0752, 9.057], [7.4895, -7.5028, 9.057], [9.3454, -5.6292, 9.8828], [1.862, 0.7748, 10.7686], [3.727, 2.6554, 11.5772], [1.8241, 1.8844, 13.3422], [3.7112, 1.1422, 15.0417], [5.6264, 3.4233, 9.8879], [5.6206, 0.763, 10.7481], [7.5091, 2.656, 11.6201], [5.6337, 1.8558, 13.2495], [7.627, 3.794, 14.2303], [7.5044, 1.0822, 15.0506], [7.4908, 7.9495, 9.9069], [7.4957, 5.3102, 10.779], [1.8637, -1.8558, 11.6669], [7.4877, 6.4074, 13.3811], [1.8468, -0.7783, 14.3684], [9.4944, 5.6873, 15.0261], [7.4931, -1.1007, 9.8953], [7.4821, -3.7426, 10.7635], [9.3533, -1.8544, 11.6533], [7.4877, -2.6547, 13.3413], [9.3667, -0.8116, 14.3505], [9.404, -3.4753, 15.0065], [9.3713, 3.4278, 9.8975], [9.3656, 0.774, 10.7678], [11.2393, 2.6673, 11.6563], [9.3766, 1.8508, 13.3233], [11.2673, 3.7274, 14.3452], [11.2505, 1.0992, 15.037], [3.7397, -1.1051, 9.9068], [3.7526, -3.7447, 10.7571], [5.6353, -1.8515, 11.6434], [3.7708, -2.6399, 13.2753], [5.6119, -0.8131, 14.3153], [5.5729, -3.412, 15.0432], [11.2349, -1.1022, 9.907], [11.2312, -3.7372, 10.7436], [13.1158, -1.863, 11.6678], [11.2318, -2.6634, 13.3197], [13.1048, -0.808, 14.3672], [5.5411, 5.5264, 15.0421], [5.615, -5.6275, 9.8998], [13.1039, 0.7711, 10.7745], [7.4757, -6.3868, 11.6414], [13.1081, 1.8583, 13.3155], [7.4812, -5.316, 14.37], [7.428, -7.952, 15.0831], [5.6104, 2.9484, 15.7065], [7.4969, 9.0607, 12.4929], [3.7439, 0.045, 12.5025], [5.5858, 4.5059, 12.464], [5.6219, -4.5227, 12.4645], [7.4835, 0.0212, 12.4817], [9.3943, 4.5345, 12.4643], [9.3656, -4.5286, 12.444], [11.2265, -0.0214, 12.4845], [3.703, 3.7346, 14.031]]}}}, {"form": 2, "energy, eV": {"r²SCAN": 0.17, "PBEsol": 0.14, "RPBE": 0.08}, "in r²SCAN": {"parts": [{"part": "Al vacancy", "site's depth under the top": 0.0}, {"part": "V on Al's site", "site's depth under the top": 0.7, "moment": -0.68}, {"part": "Al adatom", "height over the top": 0.68, "straight beneath": "Al, 5.8 down", "neighbours": {"V": "1 at 2.63", "Al": "3 at 2.65, 1 at 2.71"}}, {"part": "Al adatom", "height over the top": 0.68, "straight beneath": "Al, 5.8 down", "neighbours": {"V": "1 at 2.63", "Al": "3 at 2.65, 1 at 2.71"}}], "the parts' distances from each other, from an antisite's lattice site": [2.72, 2.75, 2.75, 2.45, 2.45, 3.77], "its vibrations' entropy over form 1's, in k": -0.4, "its share of these defects at 300 °C": 0.01}}, {"form": 3, "energy, eV": {"r²SCAN": 0.5, "PBEsol": 0.72, "RPBE": 0.52}, "in r²SCAN": {"parts": [{"part": "V adatom", "height over the top": 0.63, "straight beneath": "no atom", "neighbours": {"Al": "2 at 2.54, 1 at 2.59, 2 at 2.61, 1 at 2.63"}, "moment": 2.44}]}}, {"form": 4, "energy, eV": {"r²SCAN": 0.71, "PBEsol": 0.94, "RPBE": 0.74}, "in r²SCAN": {"parts": [{"part": "V on Al's site", "site's depth under the top": 0.0, "moment": 2.36}, {"part": "Al adatom", "height over the top": 0.74, "straight beneath": "no atom", "neighbours": {"Al": "1 at 2.59, 1 at 2.66, 2 at 2.70, 1 at 2.75", "V": "1 at 2.83"}}], "the parts' distances from each other, from an antisite's lattice site": [2.7]}}, {"form": 5, "energy, eV": {"r²SCAN": 0.83, "PBEsol": 1.05, "RPBE": 0.83}, "in r²SCAN": {"parts": [{"part": "V on Al's site", "site's depth under the top": 0.0, "moment": 2.26}, {"part": "Al adatom", "height over the top": 0.71, "straight beneath": "no atom", "neighbours": {"V": "1 at 2.64", "Al": "2 at 2.64, 3 at 2.73"}}], "the parts' distances from each other, from an antisite's lattice site": [2.81]}}, {"form": 6, "energy, eV": {"r²SCAN": 1.21, "PBEsol": 1.57, "RPBE": 1.21}, "in r²SCAN": {"parts": [{"part": "Al vacancy", "site's depth under the top": 0.0}, {"part": "Al adatom", "height over the top": 0.78, "straight beneath": "Al, 5.9 down", "neighbours": {"Al": "1 at 2.64, 1 at 2.66, 1 at 2.69, 1 at 2.76, 1 at 2.77"}}, {"part": "V adatom", "height over the top": 0.63, "straight beneath": "Al, 5.8 down", "neighbours": {"Al": "1 at 2.51, 1 at 2.54, 1 at 2.58, 1 at 2.60, 1 at 2.64"}, "moment": -2.65}], "the parts' distances from each other": [2.81, 2.72, 3.73]}}], "hops, with energies likewise": [{"hop": 1, "from form": 1, "to form": 2, "moves": ["Al goes 2.69 Å, from Al's site to off the sites"], "saddle, eV": {"r²SCAN": 0.61, "PBEsol": 0.51, "RPBE": 0.47}}, {"hop": 2, "from form": 3, "to form": 1, "moves": ["V goes 2.57 Å, from off the sites to Al's site", "Al goes 2.44 Å, from Al's site to off the sites"], "saddle, eV": {"r²SCAN": 1.39, "PBEsol": 1.38, "RPBE": 1.23}, "r²SCAN Vineyard prefactor from form 1, THz": 7.0}, {"hop": 3, "from form": 6, "to form": 3, "moves": ["Al goes 2.83 Å, from off the sites to Al's site"], "saddle, eV": {"r²SCAN": 1.55, "PBEsol": 1.84, "RPBE": 1.53}}, {"hop": 4, "from form": 4, "to form": 1, "moves": ["Al goes 2.77 Å, from off the sites to Al's site", "V goes 2.72 Å, from Al's site to Al's site", "Al goes 2.4 Å, from Al's site to off the sites"], "saddle, eV": {"r²SCAN": 1.83, "PBEsol": 1.74, "RPBE": 1.62}, "r²SCAN Vineyard prefactor from form 1, THz": 130.0}, {"hop": 5, "from form": 4, "to form": 2, "moves": ["V goes 3.04 Å, from Al's site to Al's site", "Al goes 2.44 Å, from Al's site to off the sites"], "saddle, eV": {"r²SCAN": 2.03, "PBEsol": 2.22, "RPBE": 1.91}, "r²SCAN Vineyard prefactor from form 1, THz": 18.0, "note": "To within 0.15 Å, its saddle is also that of this hop in another orientation, and they share its rate in the diffusion."}, {"hop": 6, "from form": 4, "to form": 6, "moves": ["V goes 3.07 Å, from Al's site to off the sites"], "saddle, eV": {"r²SCAN": 1.6, "PBEsol": 2.02, "RPBE": 1.66}, "r²SCAN Vineyard prefactor from form 1, THz": 12.0}, {"hop": 7, "from form": 4, "to form": 5, "moves": ["Al goes 3.96 Å, from off the sites to Al's site", "Al goes 2.58 Å, from Al's site to off the sites"], "saddle, eV": {"r²SCAN": 2.37, "PBEsol": 2.53, "RPBE": 2.21}}], "directions": {"along [010]": {"the hops in one period of r²SCAN's route, each in some orientation and sense": [2, 1, 1, 2], "limiting hop": {"r²SCAN": 2, "PBEsol": 2, "RPBE": 2}, "migration barrier, eV": {"r²SCAN": 1.39, "PBEsol": 1.38, "RPBE": 1.23, "spread": "0.17 eV, or 13% of their mean size"}, "each method's limiting saddle over the plain V adatom on (101), eV": {"r²SCAN": 0.89, "PBEsol": 0.66, "RPBE": 0.7}, "activation energy, with its formation, eV": {"r²SCAN": 1.64, "PBEsol": 1.67, "RPBE": 1.47, "spread": "0.20 eV, or 13% of their mean size"}, "rates": {"r²SCAN unstable mode, i THz": 2.3, "r²SCAN Vineyard prefactor from form 1, in the fixed cell, THz": 7.0, "log10 of the passages over one such saddle each way, per second, over the number of defects in the lowest form": {"100 °C": {"r²SCAN": -6.0, "PBEsol": -5.8, "RPBE": -3.7, "spread": 2.3}, "300 °C": {"r²SCAN": 0.6, "PBEsol": 0.7, "RPBE": 2.1, "spread": 1.5}, "400 °C": {"r²SCAN": 2.4, "PBEsol": 2.5, "RPBE": 3.7, "spread": 1.3}}}, "log10 of the defect's own diffusion coefficient at 300 °C, in cm²/s": {"r²SCAN": -14.9, "PBEsol": -14.7, "RPBE": -13.4}, "log10 of δD, in cm³/s": {"100 °C": {"r²SCAN": -32.4, "PBEsol": -32.8, "RPBE": -30.1, "spread": 2.7}, "300 °C": {"r²SCAN": -24.7, "PBEsol": -24.9, "RPBE": -23.1, "spread": 1.8}, "400 °C": {"r²SCAN": -22.5, "PBEsol": -22.7, "RPBE": -21.2, "spread": 1.5}}, "limiting saddle, in r²SCAN": {"moving atoms": [{"element": "V", "off the straight line": 0.46, "neighbours": {"Al": "1 at 2.48, 1 at 2.51, 1 at 2.53, 1 at 2.55, 1 at 2.71, 1 at 3.04", "V": "1 at 2.49"}, "moment": 1.9}, {"element": "Al", "off the straight line": 0.42, "neighbours": {"V": "1 at 2.55, 1 at 2.61", "Al": "1 at 2.59, 1 at 2.67, 1 at 2.78, 1 at 2.80, 1 at 2.85"}}], "structure": {"elements, in order": "Al24V8Al48V9", "positions": [[3.7447, 0.448, 6.5], [9.3618, -6.7283, 7.3523], [3.7447, 4.1995, 8.2046], [7.4895, 0.448, 6.5], [5.6171, 2.3237, 7.3523], [7.4895, 4.1995, 8.2046], [9.3618, 4.974, 6.5], [7.4895, 6.8497, 7.3523], [1.8724, -0.3265, 8.2046], [9.3618, -4.078, 6.5], [7.4895, -2.2023, 7.3523], [9.3618, -0.3265, 8.2046], [11.2342, 0.448, 6.5], [9.3618, 2.3237, 7.3523], [11.2342, 4.1995, 8.2046], [5.6171, -4.078, 6.5], [3.7447, -2.2023, 7.3523], [5.6171, -0.3265, 8.2046], [5.6171, 4.974, 6.5], [11.2342, -2.2023, 7.3523], [13.1066, -0.3265, 8.2046], [7.4895, -8.604, 6.5], [5.6171, -6.7283, 7.3523], [7.4895, -4.8525, 8.2046], [3.7447, 1.5492, 9.057], [7.4895, 1.5492, 9.057], [9.3618, 6.0752, 9.057], [9.3618, -2.9768, 9.057], [11.2342, 1.5492, 9.057], [5.6171, -2.9768, 9.057], [5.6171, 6.0752, 9.057], [7.4895, -7.5028, 9.057], [9.37, -5.6362, 9.9128], [1.8739, 0.7668, 10.7173], [3.7795, 2.6855, 11.6843], [1.8444, 1.8104, 13.1463], [4.7179, 3.8131, 14.7061], [3.6611, 1.2529, 14.8961], [5.6104, 3.4308, 9.8916], [5.619, 0.7756, 10.7227], [7.512, 2.6775, 11.5923], [5.6943, 1.8177, 13.2216], [7.4936, 3.7327, 14.3142], [7.4596, 1.1047, 15.0644], [7.4682, 7.9515, 9.9093], [7.5031, 5.3111, 10.735], [1.8882, -1.8447, 11.6164], [7.4918, 6.425, 13.225], [1.8678, -0.8101, 14.249], [9.2639, 5.6775, 15.043], [7.5139, -1.1165, 9.9182], [7.5087, -3.7478, 10.7975], [9.4114, -1.8713, 11.741], [7.4133, -2.5708, 13.2835], [9.2894, -0.7289, 14.3335], [8.9657, -3.1668, 15.2822], [9.3835, 3.4221, 9.8952], [9.3799, 0.7719, 10.7743], [11.233, 2.6727, 11.697], [9.3132, 1.8835, 13.3225], [11.213, 3.797, 14.3879], [11.1942, 1.1604, 15.0111], [3.7452, -1.1012, 9.878], [3.7369, -3.7464, 10.7643], [5.5884, -1.8443, 11.6229], [3.7266, -2.6322, 13.3238], [5.5888, -0.7145, 14.3093], [5.5694, -3.2719, 15.0819], [11.2245, -1.1118, 9.9137], [11.2208, -3.7537, 10.8309], [13.0523, -1.866, 11.686], [11.27, -2.8046, 13.5502], [13.1697, -0.7452, 14.3378], [6.1204, 5.8805, 15.3774], [5.6005, -5.6233, 9.9017], [13.085, 0.7712, 10.7741], [7.4437, -6.3829, 11.6249], [13.1239, 1.8681, 13.3555], [7.2712, -5.1955, 14.3515], [7.6847, -7.8114, 15.0144], [7.4916, 9.0834, 12.444], [3.7519, 0.0315, 12.4402], [5.7034, 4.5562, 12.409], [5.5812, -4.495, 12.4736], [7.4769, 0.0245, 12.4162], [9.3562, 4.5385, 12.4746], [9.3395, -4.5739, 12.6956], [11.2338, -0.0048, 12.5463], [2.1962, 3.5304, 14.9719]]}}}, "across [010]": {"the hops in one period of r²SCAN's route, each in some orientation and sense": [4, 2, 3, 6], "limiting hop": {"r²SCAN": 4, "PBEsol": 6, "RPBE": 6}, "migration barrier, eV": {"r²SCAN": 1.83, "PBEsol": 2.02, "RPBE": 1.66, "spread": "0.36 eV, or 20% of their mean size"}, "each method's limiting saddle over the plain V adatom on (101), eV": {"r²SCAN": 1.33, "PBEsol": 1.3, "RPBE": 1.13}, "activation energy, with its formation, eV": {"r²SCAN": 2.07, "PBEsol": 2.31, "RPBE": 1.9, "spread": "0.41 eV, or 20% of their mean size"}, "rates": {"r²SCAN unstable mode, i THz": 2.5, "r²SCAN Vineyard prefactor from form 1, in the fixed cell, THz": 130.0, "modes too soft to be harmonic, which count as 1.0 THz, with a slightly unstable one negative": [0.8], "prefactor in a method with another limiting hop or lowest form, from r²SCAN's vibrations of those, as used, THz": {"PBEsol": 12.0, "RPBE": 12.0}, "log10 of the passages over one such saddle each way, per second, over the number of defects in the lowest form": {"100 °C": {"r²SCAN": -10.6, "PBEsol": -14.1, "RPBE": -9.3, "spread": 4.8}, "300 °C": {"r²SCAN": -1.9, "PBEsol": -4.6, "RPBE": -1.5, "spread": 3.1}, "400 °C": {"r²SCAN": 0.4, "PBEsol": -2.0, "RPBE": 0.7, "spread": 2.7}}}, "log10 of the defect's own diffusion coefficient at 300 °C, in cm²/s": {"r²SCAN": -16.7, "PBEsol": -19.3, "RPBE": -16.2}, "log10 of δD, in cm³/s": {"100 °C": {"r²SCAN": -36.2, "PBEsol": -40.4, "RPBE": -34.9, "spread": 5.5}, "300 °C": {"r²SCAN": -26.5, "PBEsol": -29.5, "RPBE": -25.9, "spread": 3.6}, "400 °C": {"r²SCAN": -23.8, "PBEsol": -26.5, "RPBE": -23.5, "spread": 3.0}}, "limiting saddle, in r²SCAN": {"moving atoms": [{"element": "Al", "off the straight line": 0.85, "neighbours": {"Al": "1 at 2.62, 1 at 2.64, 1 at 2.82, 1 at 2.95", "V": "1 at 2.62"}}, {"element": "V", "off the straight line": 0.39, "neighbours": {"V": "1 at 2.25", "Al": "1 at 2.56, 2 at 2.61, 1 at 2.70, 1 at 2.91"}, "moment": -1.96}, {"element": "Al", "off the straight line": 0.35, "neighbours": {"Al": "1 at 2.55, 1 at 2.60, 1 at 2.67, 1 at 2.80, 1 at 3.03", "V": "1 at 2.61, 1 at 2.66"}}], "structure": {"elements, in order": "Al24V8Al48V9", "positions": [[3.7447, 0.448, 6.5], [9.3618, -6.7283, 7.3523], [3.7447, 4.1995, 8.2046], [7.4895, 0.448, 6.5], [5.6171, 2.3237, 7.3523], [7.4895, 4.1995, 8.2046], [9.3618, 4.974, 6.5], [7.4895, 6.8497, 7.3523], [1.8724, -0.3265, 8.2046], [9.3618, -4.078, 6.5], [7.4895, -2.2023, 7.3523], [9.3618, -0.3265, 8.2046], [11.2342, 0.448, 6.5], [9.3618, 2.3237, 7.3523], [11.2342, 4.1995, 8.2046], [5.6171, -4.078, 6.5], [3.7447, -2.2023, 7.3523], [5.6171, -0.3265, 8.2046], [5.6171, 4.974, 6.5], [11.2342, -2.2023, 7.3523], [13.1066, -0.3265, 8.2046], [7.4895, -8.604, 6.5], [5.6171, -6.7283, 7.3523], [7.4895, -4.8525, 8.2046], [3.7447, 1.5492, 9.057], [7.4895, 1.5492, 9.057], [9.3618, 6.0752, 9.057], [9.3618, -2.9768, 9.057], [11.2342, 1.5492, 9.057], [5.6171, -2.9768, 9.057], [5.6171, 6.0752, 9.057], [7.4895, -7.5028, 9.057], [9.3736, -5.6376, 9.9108], [1.8595, 0.7718, 10.7608], [3.7802, 2.6419, 11.6807], [1.8668, 1.8096, 13.2812], [3.7175, 3.6246, 14.355], [5.6156, 3.422, 9.9047], [5.6328, 0.7753, 10.7814], [7.4573, 2.6587, 11.6707], [5.6745, 1.7491, 13.4608], [7.5031, 3.7507, 14.3186], [7.8072, 1.3144, 15.3431], [7.4699, 7.9484, 9.9008], [7.4724, 5.2972, 10.7755], [1.8368, -1.8692, 11.6228], [7.4757, 6.3938, 13.341], [1.6869, -0.7821, 14.3235], [9.3617, 5.5949, 15.0494], [7.4911, -1.1077, 9.8946], [7.4922, -3.7628, 10.7363], [9.3825, -1.8549, 11.6028], [7.568, -2.7416, 13.2313], [9.3676, -0.779, 14.3416], [9.3833, -3.4903, 15.0722], [9.3544, 3.4355, 9.9114], [9.3776, 0.7885, 10.7432], [11.232, 2.6959, 11.6484], [9.3507, 1.8902, 13.2708], [11.2253, 3.7844, 14.3253], [11.1759, 1.1704, 15.0409], [3.7548, -1.1039, 9.8969], [3.7485, -3.7191, 10.771], [5.6472, -1.8494, 11.6817], [3.7183, -2.5691, 13.3282], [6.5975, -0.8445, 14.723], [5.6215, -3.323, 14.9545], [11.249, -1.1048, 9.8949], [11.2421, -3.7625, 10.7753], [13.0914, -1.857, 11.6761], [11.1898, -2.6647, 13.3208], [13.0292, -0.7795, 14.3601], [5.551, 5.6286, 15.0226], [5.6112, -5.6241, 9.8963], [13.0927, 0.7854, 10.773], [7.4795, -6.389, 11.6501], [13.0755, 1.9126, 13.3378], [7.4914, -5.3108, 14.2937], [7.3391, -7.9031, 15.103], [2.3292, 1.4967, 15.86], [7.4404, 9.0603, 12.4758], [3.7401, -0.0044, 12.5001], [5.6045, 4.508, 12.5388], [5.6073, -4.4826, 12.46], [7.5761, -0.0015, 12.3977], [9.3676, 4.5648, 12.467], [9.3675, -4.5474, 12.4685], [11.2185, 0.011, 12.483], [4.1106, -0.0475, 14.7234]]}}}}, "for reference, copper's adatom on (111), calculated alike": {"migration barrier, eV": {"r²SCAN": 0.05, "PBEsol": 0.05, "RPBE": 0.05}, "activation energy, with its formation, eV": {"r²SCAN": 0.94, "PBEsol": 0.99, "RPBE": 0.75}}, "doubts": ["Some of these results are doubtful; see the notes after them."], "notes_on_the_results": {"doubts": ["The search found other magnetic states, lower by up to 0.85 eV in r²SCAN, 0.36 eV in PBEsol and 0.49 eV in RPBE. Their energies are used, but their structures weren't relaxed again. r²SCAN tends to overstate metals' magnetism.", "In r²SCAN the Al adatom on (101) forms for under 0.15 eV, so in equilibrium this face wouldn't stay as it was cut."]}, "run_times": ["r²SCAN relaxation of the crystal, and its stresses in each functional, in the DFT code (4 atoms): 86 s on 16 vCPUs (AMD EPYC).", "r²SCAN relaxation of the clean face in the DFT code (11 atoms): 11 s on 16 vCPUs (AMD EPYC).", "r²SCAN relaxation, 9 runs (88 to 89 atoms): 9 to 13 s each on one H100.", "r²SCAN single point, with a search for lower electronic states, in the DFT code (88 atoms): 2,205 s on 16 vCPUs (Intel Xeon).", "PBEsol single point, with a search for lower electronic states, in the DFT code, 15 runs (88 to 89 atoms): 14 to 31 s each on one H100.", "RPBE single point, with a search for lower electronic states, in the DFT code, 15 runs (88 to 89 atoms): 15 to 35 s each on one H100.", "r²SCAN vibrations in the DFT code (88 atoms): 39 s on one H100.", "search for forms and paths on a learned potential, 3 runs (89 atoms): 471 to 1,071 s each on 16 vCPUs (AMD EPYC, Intel Xeon).", "r²SCAN single points on proposed structures in the DFT code, 8 runs (89 atoms): 8 to 25 s each on one H100.", "r²SCAN climbing-image elastic band in the DFT code, 11 runs (89 atoms): 26 to 58 s each on one H100.", "r²SCAN single point, with a search for lower electronic states, in the DFT code, 14 runs (89 atoms): 45 to 91 s each on one H100.", "r²SCAN vibrations, for some of the atoms, in the DFT code, 16 runs (89 atoms): 87 to 125 s each on one H100."]}